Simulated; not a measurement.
{"film": "amorphous In–Ga oxide (In:Ga = 3:1)", "defect": "one added H", "method": "Plane-wave PAW DFT in VASP 6.6.1, with the potentials In_d, Ga_d_GW, Zn, O and H, at 450 eV, in a periodic amorphous cell of about 72 metal atoms, made self-consistent at the one k-point (¼, ¼, ¼). Each run begins with a rough one in PBEsol, which in a charged cell gives a BRMIX warning, as it starts from neutral atoms. Every run is a single point at a structure that r²SCAN relaxed in our DFT code, in a cell that a learned potential had quenched. A defect's structure is a minimum from a search about one site. It needn't be the lowest there, nor its charge the stable one. The cell has one defect for about 100 O, and a uniform background cancels any charge. Its O are matched to the perfect film's by the least movement, which also names any vacant site, and a distance from the defect is from the nearest of that site and its H. r²SCAN and LAK are meta-GGAs, and HSE06 is a screened hybrid. A shift is a core electron's binding energy, as XPS sees it, less its element's mean in the perfect cell. An initial-state shift has no hole, and is that of the depth of r²SCAN's 1s level, for the metals too. A shift with the hole comes from the cost in total energy of taking an electron from one atom's O 1s, In 3d, Ga 2p or Zn 2p shell and out of the cell, while the valence electrons relax, without spin, and the atoms and the other core electrons are held. That cost less the 1s level's depth is set against its mean over eight O, or two atoms of that metal, drawn at random from the perfect cell, and the difference is added to the initial-state shift. A defect's cell is aligned with the perfect one on the levels of the half of the atoms that lie furthest from the defect. The atoms described are any hydroxyl's O, the nearest metal to any H on metal and, where electrons are trapped, the nearby metal or pair of metals whose spheres gain most s electrons in r²SCAN. Beside an H, those must also match the metals that hold the electrons in our DFT code. If that leaves no O or no metal, the most changed one is added, which is that within 4 Å whose 1s level the defect moves most, up or down. In, Ga and Zn count as bonded to O within 2.65, 2.35 and 2.5 Å, and to H within 2.45, 2.2 and 2.25, and H to O within 1.3.", "film's_making": "The film is modelled by 8 cubic, periodic and stoichiometric cells of 180 atoms, with no surface and no hydrogen of their own. A learned potential cooled each from a melt, at 10 K/ps from 1,900 to 700 K, at no pressure. r²SCAN relaxed the cells to zero pressure, though a cube keeps a shear stress of about 1 GPa, and aged them: it put a vacancy (neutral, and +2) or a proton at each O, or a hydride beside each metal atom, relaxed, undid that and relaxed again, and kept any form that was over 0.04 eV lower with no O–O or metal–metal bond. A wider search can still find lower ones. A sputtered or ALD film isn't made so, and its structure may differ.", "known_errors": "An initial-state shift can have the wrong sign beside a defect: in our first 450 or so defects, r²SCAN's hole added 0.4 to 1.0 eV at a hydroxyl, and took 0.3 to 1.0 eV from a metal with trapped electrons, 0.2 ± 0.1 from a hydride's metal and 0.1 ± 0.2 from an O beside a vacancy. Beside a charged defect that was alone, with no free carriers, the shifts would be roughly 0.2 eV higher for each positive charge and lower for each negative one, which can be 100% of them, and that isn't added. The few drawn atoms leave the zero of the shifts with a hole unsure by about 0.04 eV, or 8% of a shift of 0.5 eV. In five defects' cells, a cutoff of 600 eV or four k-points moved r²SCAN's shifts by at most 0.01 eV, or 2% of their mean size. Between gases, such shifts were within about 5% of those of PySCF with all electrons, though each metal had only two or three gases. No larger cell was tried, and no second code has repeated a film.", "lab_check": "Against hydroxyls' measured O 1s shifts in eight crystalline hydroxides and oxyhydroxides, r²SCAN's were 14% (0.16 eV) off on average, mostly too small, which passes our bar of 25%. LAK's and HSE06's were 12% off. In amorphous InGaZnO₄, ZnGa₂O₄ and ZnAl₂O₄, seven separations of O 1s from a metal's line, less the same in that metal's own oxide, were 92% (0.23 eV) off in r²SCAN, which misses that bar, though the sources themselves scatter by 0.1 to 0.3 eV. The shifts of metal–metal bonds in GaSe and InSe had the right sign and were 33% too small, but are too few for a test. No shift at a vacancy or a hydride was checked.", "series": "XPS shifts: added H atoms in amorphous In–Ga oxide (In:Ga = 3:1)", "cell": {"name": "cell 3, site 142", "atoms_with_no_defect": "In54 Ga18 O108", "side_Å": 13.35, "film's_density_g/cm³": 6.51}, "charge": "−1", "hydrogen_is": "a hydroxyl", "atoms_within_4_Å_of_the_defect_or_described_below,_by_their_numbers_in_this_cell,_xyz_in_Å": "H 180: 0.00 0.00 0.00; O 168: 0.06 0.00 0.97; O 169: 0.10 2.53 -0.27; In 46: 0.91 1.83 1.68; O 106: -1.82 -1.81 0.83; O 139: 1.86 0.79 -1.85; Ga 70: -1.63 2.12 -0.69; O 142: -1.26 1.11 -2.20; Ga 64: -0.09 -2.51 1.31; In 11: -1.95 0.00 2.10; O 151: -2.70 1.07 0.36; Ga 68: 2.96 0.36 -0.34; O 176: 2.83 -1.20 0.55; Ga 56: 0.46 1.82 -2.52; O 143: 2.82 1.79 0.78; In 0: 1.95 -1.24 2.66; O 79: -0.90 1.82 2.88; In 49: -3.41 -0.71 -0.79; O 94: 0.66 -3.67 0.11; O 104: 0.35 -1.82 -3.26", "about_this_form": ["In r²SCAN this form's highest filled level lies over the conduction edge or within 0.3 eV of it, so in a larger cell the band may take its electrons.", "Its H is bonded as at charge +1, and metals nearby trap the two further electrons. Except in Ga-rich films with no In, such forms nearly always lie over their site's form at +1 in HSE06, even with the Fermi level at the conduction edge."], "atoms": [{"line": "O 1s of atom 168", "is": "a hydroxyl's O", "neighbours_(and_how_many_O_each_metal_has)": "In at 2.14 Å (6 O), In at 2.31 Å (6 O); H at 0.968 Å", "from_the_defect_Å": 0.97, "in_the_perfect_film": "Ga at 1.92 Å (4 O), In at 2.15 Å (5 O), In at 2.37 Å (6 O), In at 2.42 Å (6 O)", "moved_from_there_Å": 0.91, "initial-state_shift_in_r²SCAN_eV": 0.57, "of_which_the_change_from_the_perfect_film_eV": 0.17, "shift_with_the_hole_eV": {"r²SCAN": 1.13, "LAK": 1.22, "HSE06": 1.05}}, {"line": "In 3d of atom 0", "is": "a metal with a share of the trapped electrons", "neighbours": "O at 2.09, 2.26, 2.29 and 2.35 Å; nearest metal Ga at 2.75 Å", "from_the_defect_Å": 3.53, "in_the_perfect_film": "O at 2.05, 2.14, 2.15, 2.19 and 2.19 Å; nearest metal Ga at 3.11 Å", "moved_from_there_Å": 0.36, "s_electrons_gained_in_r²SCAN": 0.14, "initial-state_shift_in_r²SCAN_eV": 0.23, "of_which_the_change_from_the_perfect_film_eV": -0.13, "shift_with_the_hole_eV": {"r²SCAN": -0.6, "LAK": -0.62, "HSE06": -0.75}}, {"line": "Ga 2p of atom 64", "is": "a metal with a share of the trapped electrons", "neighbours": "O at 1.83, 1.91 and 1.93 Å; nearest metal In at 2.75 Å", "from_the_defect_Å": 2.83, "in_the_perfect_film": "O at 1.80, 1.87, 1.91 and 1.92 Å; nearest metal In at 3.09 Å", "moved_from_there_Å": 0.36, "s_electrons_gained_in_r²SCAN": 0.07, "initial-state_shift_in_r²SCAN_eV": 0.2, "of_which_the_change_from_the_perfect_film_eV": -0.14, "shift_with_the_hole_eV": {"r²SCAN": -0.6, "LAK": -0.7, "HSE06": -0.73}}], "other_atoms_within_4_Å": {"columns": "the atom (and its neighbours), its distance from the defect in Å, its initial-state shift in r²SCAN, and the change in that from the perfect film, in eV", "rows": ["O 169 (In2Ga) 2.55 -0.29 -0.20", "In 46 (6 O) 2.65 -0.38 -0.37", "O 106 (In3Ga) 2.70 0.12 -0.31", "O 139 (InGa2) 2.74 0.39 -0.03", "Ga 70 (4 O) 2.76 0.07 0.06", "O 142 (InGa2) 2.77 0.40 0.05", "In 11 (6 O) 2.87 -0.09 -0.14", "O 151 (In3Ga) 2.93 0.77 0.04", "Ga 68 (4 O) 3.00 0.03 -0.11", "O 176 (In2Ga) 3.13 -0.19 -0.29", "Ga 56 (4 O) 3.15 0.33 0.01", "O 143 (In2Ga) 3.43 -0.10 -0.17", "O 79 (In4) 3.53 0.41 -0.25", "In 49 (6 O) 3.58 0.40 0.14", "O 94 (In2Ga) 3.73 -0.36 -0.14", "O 104 (In2Ga) 3.75 -0.12 -0.04"]}, "initial-state_shifts_in_r²SCAN_of_the_cell's_107_O_other_than_a_hydroxyl's": {"mean_change_from_the_perfect_film_of_the_10_within_4_Å_eV": -0.13, "greatest_eV": {"here": 0.77, "at_the_same_sites_in_the_perfect_film": 0.73}, "number_over_+0.8_eV": {"here": 0, "at_the_same_sites_in_the_perfect_film": 0}}, "rough_addition_to_the_shifts_beside_the_defect_if_it_were_alone,_with_no_background_or_free_carriers,_as_a_point_charge_in_the_film's_calculated_static_permittivity_eV": -0.17, "mean_seconds_for_one_hole_on_16_vCPUs,_with_the_last_two_starting_from_r²SCAN's_orbitals": {"the start in PBEsol": 249, "r²SCAN": 380, "LAK": 543, "HSE06": 2483}, "run_times": ["r²SCAN ground state, with core levels and field gradients, in VASP, 2 runs (180 to 181 atoms): 518 to 660 s each on 16 vCPUs (Intel Xeon).", "single points with a core hole in r²SCAN, then LAK, then HSE06, in VASP, 3 runs (181 atoms): 2,977 to 4,673 s each on 16 vCPUs (AMD EPYC, Intel Xeon).", "LAK ground state, with core levels and field gradients, in VASP (181 atoms): 814 s on 16 vCPUs (Intel Xeon).", "HSE06 ground state, with core levels and field gradients, in VASP (181 atoms): 3,591 s on 16 vCPUs (Intel Xeon)."]}